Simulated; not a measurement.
{"formula": "RaMnAm2S5", "space_group": "I4/mcm", "property": "band gap", "method": {"name": "HSE06, without phonons or spin–orbit coupling", "program": "our DFT code", "known_error": "We have no test on such magnets, and in our tests on four magnetic dioxides of actinides HSE06 missed the measured gap by 0.3 eV on average."}, "notes": ["The least direct gap is taken within one spin.", "With americium this gap may depend on the code: in our one test, of its diiodide, VASP's was 0.4 eV narrower than our DFT code's.", "HSE06 can hold up moments and open a false gap in a compound that is really a metal, as many with one d electron or a mixed valence are.", "HSE06 with spin–orbit coupling isn't set up here for magnets.", "Spin–orbit coupling, which is left out, splits a partly filled f shell, and may change this gap markedly.", "Coordinates of k are in the reciprocal axes of the conventional cell.", "The remaining notes are on the crystal's structure and ground state.", "Nearly all the compounds of Am and Ra from which the hull is built are copies of like elements' compounds, so a missing competing phase is likelier than usual.", "A partly filled 5f shell has several states in r²SCAN, and a calculation can end in one that is up to 0.1 eV per atom above the lowest, with another gap and another ranking of the magnetic orders. In our tests against measurement, r²SCAN bound trivalent americium too weakly, by about 0.8 eV for each Am atom, and tetravalent by 0.4. So it can make americium divalent where it really isn't.", "The ground state's moments on americium are the spins alone, without the orbital moments that spin–orbit coupling brings. In trivalent americium, the usual kind, the orbital moment cancels the spin, so americium may really have no moment.", "r²SCAN puts the filled 5f levels of americium too high and the empty ones too low, which can close a gap, and then makes its magnetic order unreliable.", "Without a U, r²SCAN can turn an insulating sulfide or selenide with moments into a metal, as r²SCAN did GaV₄S₈ in our tests, though most such metals had no gap in HSE06 either.", "r²SCAN can give a metal moments that are too large, or that the real one lacks, and can choose the wrong order."], "caution": "Some of these results are doubtful; see the notes after them.", "values": {"band_gap_eV": 0.88, "gap_type": "indirect", "valence_top_at": "Γ", "conduction_bottom_at": "zone-boundary point k = (0, 0, 1)", "least_direct_gap_eV": 0.98, "least_direct_gap_at": "Γ", "band_gap_with_spin_orbit_eV": null}, "structure": {"cell": {"a": 7.884, "c": 13.819}, "sites": [["Ra", "4a", 0, 0, 0.25], ["Mn", "4b", 0, 0.5, 0.25], ["Am", "8h", 0.1644, 0.6644, 0], ["S", "4c", 0, 0, 0], ["S", "16l", 0.1486, 0.6486, 0.3669]], "relaxed_in": "r²SCAN", "starting_structure": "a guess, made by putting other elements into another crystal's structure, with its cell estimated from like compounds, by learned potentials and a fit to DFT's volumes"}, "ground_state": {"method": "r²SCAN", "program": "our DFT code", "energy_above_hull_meV_per_atom": 24, "band_gap_eV": 0.0, "band_gap_with_spin_orbit_eV": 0.0, "magnetic_order": "ferromagnetic"}, "notes_on_the_results": {"notes": ["Both edges belong to the majority spin.", "HSE06's state is the lower of two that were found with the d or f orbitals filled differently, by 10 meV per atom.", "The structure was relaxed as a metal's, since r²SCAN leaves it no gap."]}, "run_times": {"this_property": ["Our DFT code, HSE06 single point with band energies, 3 runs (18 atoms, 16 k-points, spin-polarised): from 6.1 min (bands at 4 k-points) to 8.1 min (bands at 7 k-points) on 32 vCPUs (Intel Xeon), summing to 21 min.", "Our DFT code, PBEsol+U single point, 2 runs (18 atoms, 2×2×2 k-mesh, spin-polarised): 32 s to 5.5 min each on 4 vCPUs (Intel Xeon).", "Our DFT code, PBEsol+U search for the lowest filling of the orbitals (18 atoms, 2×2×2 k-mesh, spin-polarised, light settings): 13 min on 4 vCPUs (Intel Xeon).", "Together these used 12 vCPU-hours."]}}